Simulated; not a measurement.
{"formula": "BaInCrF6", "space_group": "P3m1", "property": "lattice thermal conductivity", "of": {"temperature_K": 600}, "method": {"name": "the phonons' Boltzmann equation with three-phonon, four-phonon and isotope scattering but none by spins, and wave-like tunnelling between branches, on forces from r²SCAN+U", "program": "The DFT code, phono3py 4.13 and FourPhonon 1.3, with our own scripts for the force constants", "known_error": "In our tests near 300 K, some in PBEsol, crystals that were too anharmonic for this method or had imaginary modes came out at 0.3 to 4 times the measured value."}, "notes": ["The crystal is taken as perfectly ordered, and any mixing of its elements on one kind of site, as in a solid solution, would usually lower the conductivity, and greatly if their masses differ widely.", "The forces are those of the ferromagnetic state that was calculated, at 0 K. Heat that the spins carry is left out, and so is their scattering of phonons. That scattering would lower the lattice's part, above all where the spins are disordered. In our test at 300 K, MnF₂, MnO and MnTe, and NiO and Fe₂O₃ with a U, came out at 0.7 to 1.4 times their measured conductivities, but Cr₂O₃ at 3.4 times.", "An element's sites are numbered in the order in which the structure lists them.", "Wavevectors q are in the reciprocal axes of the conventional cell.", "The remaining notes are on the crystal's structure and ground state.", "In our tests on five chlorides and bromides, the gap in r²SCAN with a U was up to 1.5 eV too narrow. We have tested no fluoride, whose gap may be several eV too narrow.", "r²SCAN+U can choose the wrong magnetic order, or give one to a crystal that really has none."], "caution": "Some of these results are doubtful; see the notes after them.", "structure": {"cell": {"a": 5.759, "c": 4.664}, "sites": [["Ba", "1a", 0, 0, 0], ["In", "1b", "1/3", "2/3", 0.4642], ["Cr", "1c", "2/3", "1/3", 0.6825], ["F", "3d", 0.5083, 0.4917, 0.9132], ["F", "3d", 0.8323, 0.1677, 0.4713]], "relaxed_in": "r²SCAN+U (U = 1 eV on Cr)", "starting_structure": "a calculated one from the Alexandria database"}, "values": {"conductivity_W_per_m_K": null}, "ground_state": {"method": "r²SCAN+U", "program": "dft", "energy_above_hull_meV_per_atom": 44, "magnetic_order": "ferromagnetic", "kind_of_order_is_decided_in_this_method": false}, "notes_on_the_results": {"notes": ["The conductivity isn't settled, since at 600 K the calculated widths of its phonons are on average 21.9% of their frequencies, counting none as over 100%, and we trust this perturbation theory only up to 8%. Without four-phonon scattering, whose calculated rates are unsure once they are so high, the mean width would be 9.3%. The fitted force constants give no imaginary phonon.", "The solution itself came to 0.63 W/(m K), as a mean over directions. That and the figures below may be far off, and count as no values. In our tests, crystals that were too anharmonic mostly came out at 0.4 to 0.9 times their measured conductivities, but CuI at 4 times. The force constants were fitted to the forces in 158 randomly displaced supercells, with Born charges found by perturbation theory with PBEsol+U, on the crystal as relaxed in that, with a U of 2.8 eV on Cr.", "By direction, the solution came to 0.66 W/(m K) in the plane of a and b, and 0.57 along c.", "The heat capacity is 2.68 MJ/(m³ K). In displacements as large as classical thermal motion's, the cubic forces are 28% of the harmonic ones. The strongest bonds set that figure, which says little of a loosely held atom. Over all the modes, most of which carry little heat, the phonons' widths are on average 21.9% of their frequencies, and would be 9.3% without four-phonon scattering. Four-phonon collisions make 42% of the scattering of those that carry the heat.", "Half of the heat is carried by phonons below 70 cm⁻¹, and nine tenths below 509, in a spectrum that reaches 575 and whose widest gap runs from 326 to 419. Half is carried by free paths of over 0.46 nm, in modes that hold 4.1% of the heat capacity. Half is carried by phonons that are faster than 1.6 km/s, and half by those that live longer than 0.34 ps. These medians follow whichever modes still carry the heat, so more scattering can raise them.", "By frequency, in steps of 100 cm⁻¹ from zero, the shares of the heat are 60, 12, 11, 3, 3 and 11%. By branch, counted from the lowest at each wavevector, the first 6 carry 14, 16, 19, 3, 4 and 2%, and the other 21 together 42%.", "These are the 8 modes with the largest shares of the heat on this mesh of 1,053 wavevectors, each with its number of equivalent wavevectors, its frequency, speed and lifetime, and their joint share: branch 3 at q = (1/9, 0, 0), ×6, 30 cm⁻¹, 3.8 km/s, 1.9 ps, 4.6%; branch 2 at q = (1/9, 0, 0), ×6, 15 cm⁻¹, 2.0 km/s, 4.2 ps, 2.8%; branch 3 at q = (1/9, 0, 1/13), ×6, 35 cm⁻¹, 3.6 km/s, 1.4 ps, 2.6%; branch 1 at q = (1/9, 0, 0), ×6, 15 cm⁻¹, 1.9 km/s, 4.0 ps, 2.5%; branch 3 at q = (0, 0, 1/13), ×2, 20 cm⁻¹, 3.5 km/s, 3.8 ps, 2.0%; branch 3 at q = (0, 1/9, 1/13), ×6, 35 cm⁻¹, 3.5 km/s, 1.0 ps, 1.7%; branch 1 at q = (0, 1/9, 1/13), ×6, 17 cm⁻¹, 1.8 km/s, 3.3 ps, 1.4%; branch 2 at q = (0, 1/9, 1/13), ×6, 17 cm⁻¹, 1.8 km/s, 3.0 ps, 1.4%. The modes nearest Γ also stand for the longer waves that the mesh misses, so their shares, and those of the lowest frequencies, depend on the mesh. The four-phonon rates are sampled at random, so the lifetime and share of a mode that is scattered mostly that way can be far off.", "It would be 28% higher without four-phonon scattering, the same with one isotope of each element, and the same by relaxation times. Tunnelling between modes gives 68% of it, or 0.43 W/(m K), which is left out of the shares of the heat above. Our own correction for the longest sound waves, which phono3py's mesh samples poorly, gives 3% of the conductivity. In grains of 100 nm, whose walls scatter every phonon, it is 0.62 W/(m K), or 98% as much. That includes 0.43 W/(m K) of tunnelling, which was calculated again with the walls' scattering added to the modes' widths. Of the heat in those grains, tunnelling aside, half is carried below 71 cm⁻¹ and nine tenths below 512, and the lowest three branches carry 48%. With tunnelling, the conductivity within such a grain is 0.65 W/(m K) along a, 0.65 along b and 0.57 along c. Tunnelling isn't calculated again for the mean values without four-phonon scattering and with one isotope of each element, but is held at 0.43 W/(m K).", "By the fitted force constants, the lowest optical mode at Γ is 57 cm⁻¹, moving the atoms mostly along c, with 65% of its kinetic energy on In, 22% on F (13% on F1) and 12% on Cr; and the lowest mode of the waves that double the cell, at L, is 40 cm⁻¹, with 57% of its kinetic energy on In and 39% on Ba. A mode can be low because its atoms are heavy, so these shares needn't show which atom is held most loosely.", "At 600 K its phonons are strongly damped. Heat then also shifts their frequencies, which is left out, and can change the value by a third or more.", "A separate calculation of its harmonic spectrum, by frozen waves, found no imaginary mode at its own wavevectors.", "The remaining notes are on the crystal's structure and ground state.", "The magnetic order is undecided, since the lowest states are too close to rank with confidence.", "The gap depends on the order: in r²SCAN+U and on the same k-points, another state, with opposed spins and no net moment, has a gap that is 0.14 eV wider."]}, "run_times": {"this_property": ["Drawing of randomly displaced supercells: 2 s on 4 vCPUs (AMD EPYC).", "r²SCAN+U single point, 110 runs (spin-polarised): from 9 s (36 atoms, 2×2×2 k-mesh) to 22 s (45 atoms, 9 k-points) on 16 vCPUs, summing to 26 min.", "r²SCAN+U single point, 52 runs (spin-polarised): from 19 s (27 atoms, 9 k-points) to 40 s (27 atoms, 12 k-points) on 4 vCPUs (AMD EPYC), summing to 23 min.", "PBEsol+U single point, 2 runs (9 atoms, spin-polarised): 7 s (80 k-points) and 16 s (384 k-points) on 4 vCPUs (AMD EPYC).", "PBEsol+U relaxation (9 atoms, 80 k-points, spin-polarised, 6 steps): 14 s on 4 vCPUs (AMD EPYC).", "PBEsol+U single point with band energies, 3 runs (9 atoms, 384 k-points, spin-polarised): from 17 s (bands at 21 k-points) to 30 s (bands at 88 k-points) on 4 vCPUs (AMD EPYC), summing to 72 s.", "PBEsol+U DFPT permittivity and Born charges with their ground state (9 atoms, 150 k-points, further k-points of its own for the field's response, spin-polarised): 16 s on 16 vCPUs (AMD EPYC).", "phono3py and FourPhonon, phonon Boltzmann transport with three-phonon scattering and randomly sampled four-phonon processes, after a fit of force constants to given forces (9 atoms, 1,053 three-phonon q-points): 4.2 min on 16 vCPUs (AMD EPYC).", "Together these used 9.7 vCPU-hours."]}}